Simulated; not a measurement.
{"formula": "Cu2AlBSe4", "space_group": "I-4", "property": "point defect", "of": {"defect": "N on Se's site"}, "method": {"name": "DD-RSH-CAM supercell at one k-point, with the atoms held where r²SCAN left them after a search in PBEsol, and corrected for its size", "program": "VASP 6.6.1, with our DFT code for the band gap and the permittivities, and pydefect 0.10.1 for the correction", "known_error": "Four deep acceptors' levels were 0.4 to 1.2 eV deeper than measured."}, "notes": ["Charges from +1 to −1 were calculated, in a supercell of 48 atoms whose images lie 10.0 Å apart. There, at one mean-value k-point, away from Γ, VASP relaxed eight defect structures with PBEsol, and then, with r²SCAN, the best at each charge that the defect held. A relaxation stops, often at its first step in the second functional, once it is predicted to gain under 4 meV more in the first or 8 meV in the second, and that gain is counted. One that runs out of steps may have up to 50 meV left. The size correction (after Kumagai and Oba) uses a static permittivity of 9.5.", "Only the nearest neighbours are listed, so longer bonds may be left out.", "The remaining notes are on the crystal's structure and ground state.", "r²SCAN puts Cu's and Ag's filled d levels too high, so such a compound's gap is typically 0.6 to 1.1 eV too narrow, and can close."], "caution": "Some of these results are doubtful; see the notes after them.", "values": {"host_band_gap_eV": 3.09, "stable_charges": [0, -1], "transition_levels": [{"charges": "0/-1", "above_valence_band_eV": 0.55, "below_conduction_band_eV": 2.54}]}, "structure": {"cell": {"a": 5.424, "c": 10.442}, "sites": [["Cu", "2a", 0, 0, 0], ["Cu", "2c", 0, 0.5, 0.25], ["Al", "2b", 0, 0, 0.5], ["B", "2d", 0, 0.5, 0.75], ["Se", "8g", 0.222, 0.2754, 0.8645]], "relaxed_in": "r²SCAN", "starting_structure": "a calculated one from the Open Quantum Materials Database"}, "ground_state": {"method": "r²SCAN", "program": "our DFT code", "energy_above_hull_meV_per_atom": 35, "magnetic_order": "none"}, "notes_on_the_results": {"notes": ["VASP then ran DD-RSH-CAM on two of the defect's structures and on the perfect cell, with the atoms held. Those are the states that were stable in r²SCAN or might become so, and the hybrid hasn't tested any other charge. The valence-band top is the perfect cell's highest level, moved by r²SCAN's step from its k-point to the true top, and the gap of 3.1 eV is DD-RSH-CAM's by our DFT code. DD-RSH-CAM's share of exact exchange falls from 100% at short range to 13% at long range, which is the inverse of the crystal's electronic permittivity, and is half way between at 0.4 Å. In our tests DD-RSH-CAM gives Cu₂O its measured gap, but makes those of CuCl, CuBr and CuI 0.5 to 0.8 eV too wide.", "As the Fermi level rises through the gap, the defect's charge goes from 0 to −1. (0/−1) lies 0.55 eV above the valence-band top and 2.54 eV below the conduction-band bottom. No positive state was found to be stable in the gap.", "Counting from the valence-band top, the study from r²SCAN's energies, in HSE06's gap of 2.6 eV, has (0/−1) shallow, about 0.099 eV from the valence-band top by a hydrogen-like model.", "At a charge of −1, it has 1 B at 1.45 Å, 1 Al at 1.86 Å and 2 Cu at 1.99 to 2.02 Å, where Se had 1 B at 2.09 Å, 2 Cu at 2.38 to 2.44 Å and 1 Al at 2.40 Å, and lies 0.4 Å off the site, and 2 Cu atoms have moved 0.7 Å towards the defect's site. At a charge of 0, with one unpaired electron and 81% of the atoms' spin on one Cu, it has 1 B at 1.45 Å, 1 Al at 1.86 Å and 2 Cu at 1.99 to 2.02 Å, where Se had 1 B at 2.09 Å, 2 Cu at 2.38 to 2.44 Å and 1 Al at 2.40 Å, and lies 0.4 Å off the site, and 2 Cu atoms have moved 0.7 Å towards the defect's site.", "At a charge of 0, DD-RSH-CAM leaves a force of 1.0 eV/Å, net of any in the perfect cell, on an atom, so that state might gain up to some tenths of an eV by relaxing."]}, "run_times": {"this_property": ["Our DFT code, r²SCAN DFPT permittivity and Born charges with their ground state (8 atoms, 5×5×5 k-mesh, further k-points of its own for the field's response): 18 s on 16 vCPUs (AMD EPYC).", "Our DFT code, RPA@r²SCAN dielectric matrix at one q-point with its ground state (8 atoms, 4 k-points, 641 empty bands, 150 eV screening cutoff): 10 s on 16 vCPUs (AMD EPYC).", "Our DFT code, DD-RSH-CAM single point (8 atoms, 75 k-points): 41 s on 16 vCPUs (AMD EPYC).", "Our DFT code, DD-RSH-CAM's screened stand-in single point with band energies (8 atoms, 75 k-points, bands at 3 k-points): 64 s on 16 vCPUs (AMD EPYC).", "Our DFT code, r²SCAN single point (8 atoms, 75 k-points): 7 s on 4 vCPUs (AMD EPYC).", "Our DFT code, HSE06 single point with band energies (8 atoms, 75 k-points, bands at 3 k-points): 53 s on 16 vCPUs (AMD EPYC).", "Our DFT code, r²SCAN single point with band energies (8 atoms, 128 k-points, bands at 4 k-points): 8 s on 4 vCPUs (AMD EPYC).", "Our DFT code, r²SCAN DFPT Γ-point phonons, permittivity and Born charges with their ground state (8 atoms, 5×5×5 k-mesh, further k-points of its own for the field's response): 35 s on 16 vCPUs (AMD EPYC).", "pydefect, finite-size charge corrections, 8 runs: 2 s each on 4 vCPUs (AMD EPYC), summing to 16 s.", "Its runs, timed or not, include those on the perfect crystal, and the semilocal search for the defect's structures."]}}